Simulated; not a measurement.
{"formula": "Sc2HfS5", "space_group": "Cmcm", "property": "Seebeck coefficient against doping and temperature", "of": {"carriers": "holes"}, "method": {"name": "Boltzmann equation at a constant relaxation time, on HSE06's bands with spin–orbit coupling, as our own script fitted them to its levels and r²SCAN's", "program": "The DFT code and BoltzTraP2 26.3.1", "known_error": "In our only tests with gaps over 1 eV in r²SCAN, on three oxides and TiCoSb, whose gaps reach 2.2 eV, it fell short of all 14 measured coefficients, typically by a third. Our checks add no k-points between the lines that a note describes, so a value can occasionally be off by several times what they show, above all where many bands cross near an edge, as in a supercell."}, "notes": ["Each mass is that of one parabolic band with as many holes and the same conductivity or Seebeck coefficient.", "The values without an axis are for grains of all orientations side by side.", "While one sign of carrier conducts, the coefficient depends on how the relaxation time changes with energy, and not on its length. The second set of values has scattering in proportion to the density of states, which in doped crystals missed measurements by more, nearly always falling short, and sometimes had the wrong sign.", "The highest power factor is sought among the dopings of 10¹⁷ to 10²¹ per cm³ that give the coefficient the carriers' own sign, and leave the Fermi level within 0.5 eV of the gap.", "Doping only moves the Fermi level in the static crystal's bands, which is crude at 10²¹ per cm³. Phonon drag and polarons are left out, and whether the crystal can be so doped or so heated isn't calculated.", "The remaining notes are on the crystal's structure and ground state.", "The gap in r²SCAN is typically 20 to 30% too narrow, by our tests."], "values": {"net_doping_per_cm3": [1e+18, 1e+19, 1e+20, 1e+21], "seebeck_coefficient_microvolt_per_K": {"300 K": [458, 264, 101, 31], "600 K": [554, 357, 174, 58], "900 K": [613, 416, 226, 80]}, "seebeck_coefficient_with_scattering_by_density_of_states_microvolt_per_K": {"300 K": [407, 215, 62, -2], "600 K": [494, 298, 118, 5], "900 K": [546, 349, 160, 17]}, "seebeck_coefficient_by_axis_microvolt_per_K": {"a": {"300 K": [451, 258, 96, 11], "600 K": [542, 345, 161, 22], "900 K": [593, 396, 204, 47]}, "b": {"300 K": [461, 267, 104, 25], "600 K": [556, 359, 175, 45], "900 K": [611, 413, 223, 69]}, "c": {"300 K": [458, 264, 101, 34], "600 K": [554, 358, 175, 63], "900 K": [615, 418, 229, 85]}}, "conductivity_over_relaxation_time_1e18_per_ohm_m_s": {"300 K": [0.056, 0.55, 5.2, 37], "600 K": [0.051, 0.51, 4.8, 35], "900 K": [0.046, 0.45, 4.3, 32]}, "conductivity_over_relaxation_time_by_axis_1e18_per_ohm_m_s": {"a": {"300 K": [0.013, 0.13, 1.1, 5.8], "600 K": [0.011, 0.11, 1.0, 5.2], "900 K": [0.0094, 0.093, 0.86, 4.6]}, "b": {"300 K": [0.026, 0.26, 2.5, 17], "600 K": [0.024, 0.24, 2.3, 16], "900 K": [0.022, 0.21, 2.1, 14]}, "c": {"300 K": [0.13, 1.3, 12, 87], "600 K": [0.12, 1.2, 11, 83], "900 K": [0.11, 1.1, 10, 77]}}, "fermi_level_below_the_valence_band_top_eV": {"300 K": [-0.07, -0.01, 0.09, 0.36], "600 K": [-0.2, -0.08, 0.06, 0.35], "900 K": [-0.36, -0.18, 0.02, 0.32]}, "conductivity_mass_in_electron_masses": {"300 K": [0.51, 0.51, 0.54, 0.77], "600 K": [0.55, 0.56, 0.59, 0.81], "900 K": [0.62, 0.62, 0.65, 0.89]}, "seebeck_mass_in_electron_masses": {"300 K": [0.76, 0.76, 0.79, 1.0], "600 K": [0.8, 0.8, 0.82, 0.98], "900 K": [0.84, 0.84, 0.86, 0.93]}, "highest_power_factor_over_relaxation_time_1e10_W_per_m_K2_s": {"300 K": 5.5, "600 K": 15, "900 K": 26}, "doping_at_that_power_factor_per_cm3": {"300 K": 5e+19, "600 K": 2e+20, "900 K": 3e+20}, "seebeck_coefficient_at_that_power_factor_microvolt_per_K": {"300 K": 138, "600 K": 129, "900 K": 143}, "gap_of_these_bands_eV": 2.35}, "structure": {"cell": {"a": 5.012, "b": 12.272, "c": 12.311}, "sites": [["Sc", "8f", 0, 0.1458, 0.0545], ["Hf", "4c", 0, 0.7997, 0.25], ["S", "4c", 0, 0.2482, 0.25], ["S", "8f", 0, 0.0474, 0.6216], ["S", "8f", 0, 0.3186, 0.5742]], "relaxed_in": "r²SCAN", "starting_structure": "a calculated one from the Alexandria database"}, "ground_state": {"method": "r²SCAN", "program": "dft", "energy_above_hull_meV_per_atom": 76, "magnetic_order": "none"}, "notes_on_the_results": {"notes": ["The bands are r²SCAN's, corrected by a fit to HSE06's own levels at 36 k-points. Near the edges the fit misses a point that is left out of it by about 8 meV, on average.", "The bands have a gap of 2.35 eV, against a gap of 1.75 eV in r²SCAN with spin–orbit coupling.", "The sums count the calculated bands' states within 1.2 eV of the band edges, with BoltzTraP2's limit on the Fermi function's argument (fd._FD_XMAX) set to 60. For the second set, our script finds the mean squared velocity at each energy in bins of 0.005 meV, on up to eight randomly shifted k-meshes.", "BoltzTraP2 interpolated the bands from 945 k-points that symmetry leaves distinct, and misses further points near the edges by about 2 meV. The crystal's lattice planes lie up to 12.3 Å apart, so each k-point near a band edge was put on a line of 16 across the zone, at right angles to those planes. As a check, the sums were repeated with lines of half as many, and with a Fourier series that is smoother from one line to the next, each time with other random shifts. That changes the given tables of Seebeck coefficients and conductivities by 1% or less, with a coefficient's size taken as at least 86 μV/K and at most 500."]}, "run_times": {"this_property": ["r²SCAN+SOC single point with band energies, 7 runs (16 atoms, 24 k-points): from 15 s (bands at 8 k-points) to 77 s (bands at 55 k-points) on 16 vCPUs (Intel Xeon), summing to 5.3 min.", "Gaussian-process model of a hybrid's correction to the bands, 3 runs: 3 to 4 s each on 4 vCPUs (Intel Xeon), summing to 10 s.", "HSE06+SOC single point with band energies, 3 runs (16 atoms, 12 k-points, light settings): from 2.0 min (bands at 9 k-points) to 2.9 min (bands at 12 k-points) on 32 vCPUs (Intel Xeon), summing to 7.0 min.", "r²SCAN+SOC single point with band energies, 9 runs (16 atoms, 24 k-points): from 67 s (bands at 83 k-points) to 4.2 min (bands at 84 k-points) on 16 vCPUs (Intel Xeon), summing to 23 min.", "BoltzTraP2, band interpolation and Boltzmann transport, 3 runs (16 atoms, 14 bands): from 17 s (495 irreducible k-points) to 26 s (945 irreducible k-points) on 4 vCPUs (AMD EPYC), summing to 62 s.", "Together these used 11 vCPU-hours."]}}